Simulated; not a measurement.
{"formula": "Ba2Sr3Au2", "space_group": "C2/m", "property": "Bader charges", "method": {"name": "r²SCAN, with Bader's analysis of the density", "program": "our DFT code", "known_error": "In our tests on over 100 crystals, our DFT code's and VASP's mean charges of an element differed by 0.01 e in the median, and by about 0.3 e at most, in perchlorates, where our DFT code's match a calculation with all the electrons."}, "notes": ["A Bader charge is not an oxidation state: in a salt it's usually smaller, and in an alloy it also counts how the atoms share the space.", "Our own script averages the atoms' charges, and gives any maximum of the density on a bond between two like atoms of a non-metal or metalloid to those atoms.", "Electrons between the atoms, as in an electride, count as an atom's unless the density has a maximum there.", "The values leave out spin–orbit coupling.", "The remaining notes are on the crystal's structure and ground state.", "r²SCAN can give a metal moments that are too large, or that the real one lacks, and can choose the wrong order."], "caution": "The crystal's structure or ground state is in some doubt; see the notes after the results.", "structure": {"cell": {"a": 14.618, "b": 4.353, "c": 10.779, "beta": 119.84}, "sites": [["Ba", "4i", 0.3229, 0, 0.2042], ["Sr", "2a", 0, 0, 0], ["Sr", "4i", 0.1206, 0, 0.424], ["Au", "4i", 0.3321, 0, 0.753]], "relaxed_in": "r²SCAN", "starting_structure": "a calculated one from the Alexandria database"}, "values": {"mean_charges_e": {"Ba": 0.75, "Sr": 0.84, "Au": -2.01}, "mean_basin_volumes_Å3": {"Ba": 43.5, "Sr": 35.3, "Au": 52.3}}, "ground_state": {"method": "r²SCAN", "program": "our DFT code", "energy_above_hull_meV_per_atom": 15, "magnetic_order": "ferromagnetic", "kind_of_order_is_decided_in_this_method": false}, "notes_on_the_results": {"notes": ["The remaining notes are on the crystal's structure and ground state.", "The magnetic order is undecided, since no order with opposed spins was tried."]}, "run_times": {"this_property": ["Our DFT code, r²SCAN single point with Bader charges, 2 runs (7 atoms, 300 k-points, spin-polarised): 62 s to 2.9 min each on 16 vCPUs (AMD EPYC)."]}}